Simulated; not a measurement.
{"material": "amorphous SiO₂/largely crystalline HfO₂ with an oxide layer of 75% Pa and 25% B", "family": "dipole layers between amorphous silica and largely crystalline hafnia", "design": {"dopant": "B", "codopant": "Pa", "share": 75}, "added_cations_1e14_per_cm2": {"B": 1.81, "Pa": 5.44}, "method": "Learned potentials made this structure. NEP89 quenched the two films, and PET-MAD relaxed them, and then, with every mass set to 25 u, melted the middle of the stack at 5000 K, held it at 3200 K for 4.5 ps, cooled it to 1400 K in 9 ps and then to 100 K, and relaxed it. r²SCAN at 500 eV (PAW, Γ point, dipole correction) then relaxed it for up to 12 steps, towards 0.12 eV/Å. Atoms tagged 0 stayed where the potentials put them, and those tagged 2 moved as one body. The undoped stacks' and crystalline oxides' values were calculated beforehand in the DFT code, with the same PAW files. A threshold shift is the vacuum step of a blank, which is the same stack with a layer of HfO₂, less this stack's.", "check_against_measurements": "This method missed its check: for six elements, differences between mean shifts were 0.32 V off, where 0.25 was allowed and predicting no change gives 0.44. That supports a large change's direction, and not its size. The other quantities are unchecked. No measured shift was compared for B. No measured shift was compared for Pa.", "limits": "There is no silicon channel, gate metal or fixed charge, and the layer was put at the interface by hand. The potentials have no explicit long-range electrostatics. PET-MAD's energies favour large dipoles more than r²SCAN's do, so it probably exaggerates differences between layers. The slab's free faces can set its gap. The melt's height is fixed by an assumed volume for each oxide, which the added thickness mostly repeats.", "note": "This is one small glass. Its step scatters from glass to glass by 0.6 to 1.2 V, depending on the layer, so only the mean of many is a prediction. A state's shares are as the DFT code divides it among the atoms, and another division would give other shares.", "zero_of_the_shifts": "The blank only adds HfO₂ to HfO₂, which should shift nothing, yet its vacuum step lies 0.26 ± 0.05 V from that of the stack with no layer, for an unknown cause. So the zero of these shifts is unsure by about that much, and those from the blank were mostly more negative than the measured ones. This layer's mean shift is negative from the blank and positive from the stack with no layer, so the calculation doesn't show which way it moves a threshold.", "threshold_shift_of_all_cells_V": {"mean": -0.244, "standard_error": 0.064, "cells": 126, "mean_from_the_stack_with_no_layer": 0.022}, "r2SCAN": {"vacuum_step_hafnia_less_silica_eV": -1.72, "slab_gap_eV": 2.87, "highest_filled_state_shares": {"Si": 0.03, "O": 0.96, "Hf": 0.0, "B": 0.0, "Pa": 0.01}, "lowest_empty_state_shares": {"Si": 0.0, "O": 0.09, "Hf": 0.0, "B": 0.0, "Pa": 0.91}, "threshold_shift_V": -0.682, "largest_force_left_eV_per_angstrom": 0.068, "dopants": {"B": {"effective_coordination_number": 2.98, "oxygen_bond_angstrom": 1.369, "share_of_its_oxygens_on_Si": 0.2, "share_of_its_oxygens_on_Hf": 0.6}, "Pa": {"effective_coordination_number": 5.2, "oxygen_bond_angstrom": 2.174, "share_of_its_oxygens_on_Si": 0.3, "share_of_its_oxygens_on_Hf": 0.67}}, "Si_O_Si_bridges": 41, "oxygens_on_one_Si": 14, "O_O_bonds": 0}, "structure_from_the_learned_potentials": {"cell_angstrom": [10.5, 10.5, 30.0], "elements": "Si O O O O O Si Si Si O O Si O O O O Si O Si O O Si Si O O O Si O O Si O O Si Si O Si O Si O O Si Si Si O O O O O Si O O O O O O O O O Si O O O Si O Si O Si O O O Si O Hf Hf Hf O O O O O O O O O O O O Hf Hf Hf O O Hf Hf Hf O Hf Hf O Hf Hf O O O O O Hf O O O Hf Hf O Hf O O O Hf O Hf O O O O O O O O Hf O O O O O O Hf Hf Hf O Hf O O O O O B O O Pa O O Pa O O O Pa Pa O Pa B O O Pa O O O O O O O", "tags": "11100010111010010101100000010100011110001100100101010010101101101001010122221122211221111112112221212121112211112111221221111222221221212221112211111111111111111111111111", "positions_angstrom": [[9.564, 4.362, 11.453], [9.078, 5.113, 10.066], [5.23, 0.43, 10.421], [1.648, 9.165, 5.826], [3.771, 7.743, 5.449], [7.476, 1.032, 6.09], [3.571, 4.69, 13.682], [8.667, 5.42, 8.503], [7.575, 5.979, 12.97], [8.594, 0.189, 12.358], [5.443, 2.925, 11.47], [5.131, 8.196, 6.236], [7.02, 1.532, 16.338], [7.151, 5.95, 8.383], [3.136, 3.356, 7.392], [7.569, 7.178, 11.873], [9.757, 3.975, 6.48], [8.982, 5.174, 12.726], [4.71, 3.02, 7.364], [2.977, 0.658, 13.285], [2.1, 4.286, 9.572], [0.182, 9.459, 6.442], [2.316, 7.725, 6.145], [6.136, 0.165, 8.112], [9.752, 8.157, 6.105], [8.655, 4.036, 7.669], [6.038, 0.501, 6.552], [0.554, 1.226, 12.523], [9.465, 2.635, 5.675], [2.137, 3.993, 11.182], [4.958, 1.707, 6.426], [1.26, 6.576, 5.726], [10.224, 6.617, 6.29], [2.092, 0.995, 11.99], [6.469, 4.832, 12.731], [5.692, 2.018, 10.211], [2.811, 8.347, 12.592], [5.891, 5.716, 7.394], [1.317, 1.88, 8.693], [0.708, 3.971, 7.197], [6.645, 0.03, 9.625], [5.937, 3.322, 12.953], [0.189, 0.71, 8.852], [9.818, 6.382, 7.862], [7.923, 0.164, 18.579], [0.458, 9.828, 8.018], [9.933, 0.17, 5.727], [7.256, 1.547, 9.946], [9.016, 1.282, 6.443], [2.507, 2.417, 11.325], [6.062, 6.858, 6.22], [10.107, 0.456, 10.336], [9.345, 1.273, 8.064], [4.539, 5.926, 8.285], [3.316, 7.818, 10.053], [2.402, 7.455, 7.755], [5.644, 9.77, 13.262], [9.585, 5.311, 5.552], [9.636, 1.258, 11.726], [3.151, 4.878, 12.102], [4.741, 8.423, 7.806], [2.243, 10.267, 10.906], [9.298, 8.882, 14.886], [5.104, 2.772, 8.908], [2.257, 8.608, 11.075], [5.697, 9.625, 5.729], [1.774, 3.389, 8.262], [0.652, 4.38, 11.653], [5.662, 4.224, 6.794], [9.142, 2.782, 11.487], [3.788, 7.325, 8.562], [7.597, 9.291, 9.961], [4.376, 4.558, 24.112], [7.876, 9.811, 24.13], [6.126, 1.894, 23.015], [7.876, 0.779, 22.737], [9.853, 9.965, 20.039], [2.781, 2.058, 20.907], [6.127, 8.516, 24.499], [4.377, 3.305, 22.527], [7.88, 8.56, 22.544], [2.172, 9.621, 15.734], [2.78, 7.295, 20.93], [6.124, 5.706, 24.544], [6.122, 0.46, 24.551], [9.4, 2.167, 20.804], [6.247, 2.184, 20.936], [2.698, 8.456, 17.323], [4.198, 8.995, 20.508], [2.512, 1.091, 19.099], [9.556, 8.234, 13.398], [4.376, 0.778, 22.73], [4.53, 3.076, 20.394], [10.287, 6.526, 17.374], [4.375, 9.812, 24.126], [0.875, 0.779, 22.73], [0.876, 4.56, 24.117], [7.76, 3.614, 20.482], [4.378, 8.558, 22.543], [6.782, 0.431, 14.453], [7.874, 4.558, 24.115], [9.695, 1.823, 16.872], [2.626, 0.462, 24.548], [0.93, 2.489, 19.099], [5.807, 7.34, 20.746], [4.007, 7.864, 18.842], [2.627, 7.148, 23.024], [9.622, 3.266, 24.49], [9.691, 7.476, 20.939], [2.543, 4.138, 16.844], [9.667, 1.23, 18.96], [0.733, 8.582, 20.379], [9.629, 8.519, 24.5], [4.376, 6.102, 19.776], [8.131, 2.918, 18.648], [4.387, 8.023, 16.003], [7.876, 6.034, 22.732], [9.625, 1.897, 23.019], [2.425, 9.989, 20.379], [9.627, 7.149, 23.025], [2.628, 5.707, 24.545], [0.956, 0.261, 18.001], [6.606, 4.597, 16.388], [9.31, 4.832, 20.614], [8.702, 7.236, 18.492], [2.627, 3.267, 24.482], [0.871, 3.306, 22.533], [9.627, 0.462, 24.551], [2.626, 1.895, 23.013], [7.875, 3.306, 22.53], [6.504, 8.619, 17.847], [9.626, 5.707, 24.545], [0.877, 6.031, 22.731], [5.082, 0.158, 15.588], [0.876, 8.557, 22.543], [8.236, 3.284, 16.736], [0.876, 9.813, 24.126], [6.126, 7.149, 23.023], [6.125, 3.264, 24.484], [0.747, 0.723, 16.052], [3.709, 10.185, 18.033], [4.177, 5.616, 17.682], [4.377, 6.031, 22.726], [2.626, 8.519, 24.497], [7.75, 9.325, 15.122], [2.166, 3.577, 15.646], [7.261, 6.576, 14.452], [9.44, 4.859, 16.708], [5.894, 0.226, 17.731], [4.334, 2.014, 18.722], [0.785, 5.452, 18.86], [5.784, 6.392, 15.983], [10.057, 10.311, 14.844], [1.048, 8.07, 18.465], [1.804, 2.285, 15.631], [7.749, 8.571, 19.658], [3.829, 9.418, 14.164], [3.125, 4.623, 20.253], [9.065, 8.63, 11.437], [2.915, 5.435, 17.078], [4.341, 5.917, 14.421], [9.906, 7.871, 15.978], [0.795, 4.238, 20.383], [5.866, 9.958, 20.033], [2.214, 4.308, 14.486], [5.878, 4.646, 20.004], [4.576, 3.42, 13.834], [6.946, 2.273, 13.623], [2.11, 6.491, 16.756], [0.667, 8.199, 10.917]]}, "structure_after_r2SCAN": {"cell_angstrom": [10.5, 10.5, 30.0], "elements": "Si O O O O O Si Si Si O O Si O O O O Si O Si O O Si Si O O O Si O O Si O O Si Si O Si O Si O O Si Si Si O O O O O Si O O O O O O O O O Si O O O Si O Si O Si O O O Si O Hf Hf Hf O O O O O O O O O O O O Hf Hf Hf O O Hf Hf Hf O Hf Hf O Hf Hf O O O O O Hf O O O Hf Hf O Hf O O O Hf O Hf O O O O O O O O Hf O O O O O O Hf Hf Hf O Hf O O O O O B O O Pa O O Pa O O O Pa Pa O Pa B O O Pa O O O O O O O", "tags": "11100010111010010101100000010100011110001100100101010010101101101001010122221122211221111112112221212121112211112111221221111222221221212221112211111111111111111111111111", "positions_angstrom": [[9.674, 4.401, 11.427], [9.138, 5.116, 10.049], [5.298, 0.465, 10.433], [1.648, 9.165, 5.826], [3.771, 7.743, 5.449], [7.476, 1.032, 6.09], [3.724, 4.769, 13.609], [8.667, 5.42, 8.503], [7.694, 6.05, 12.84], [8.71, 0.284, 12.414], [5.536, 2.975, 11.443], [5.131, 8.196, 6.236], [7.28, 1.645, 16.192], [7.151, 5.95, 8.383], [3.136, 3.356, 7.392], [7.752, 7.206, 11.699], [9.757, 3.975, 6.48], [9.081, 5.202, 12.703], [4.71, 3.02, 7.364], [3.148, 0.726, 13.207], [2.11, 4.33, 9.54], [0.182, 9.459, 6.442], [2.316, 7.725, 6.145], [6.136, 0.165, 8.112], [9.752, 8.157, 6.105], [8.655, 4.036, 7.669], [6.038, 0.501, 6.552], [0.704, 1.323, 12.458], [9.465, 2.635, 5.675], [2.237, 4.063, 11.148], [4.958, 1.707, 6.426], [1.26, 6.576, 5.726], [10.224, 6.617, 6.29], [2.24, 1.075, 11.929], [6.556, 4.94, 12.589], [5.739, 2.052, 10.195], [2.958, 8.463, 12.552], [5.891, 5.716, 7.394], [1.317, 1.88, 8.693], [0.708, 3.971, 7.197], [6.692, 0.083, 9.604], [6.075, 3.423, 12.885], [0.189, 0.71, 8.852], [9.818, 6.382, 7.862], [8.203, 0.224, 18.419], [0.458, 9.828, 8.018], [9.933, 0.17, 5.727], [7.3, 1.6, 9.898], [9.016, 1.282, 6.443], [2.652, 2.497, 11.273], [6.062, 6.858, 6.22], [10.138, 0.443, 10.352], [9.345, 1.273, 8.064], [4.539, 5.926, 8.285], [3.366, 7.846, 10.05], [2.402, 7.455, 7.755], [5.898, 9.943, 13.119], [9.585, 5.311, 5.552], [9.755, 1.322, 11.732], [3.277, 4.956, 12.037], [4.741, 8.423, 7.806], [2.337, 10.344, 10.845], [9.585, 8.958, 14.766], [5.104, 2.772, 8.908], [2.358, 8.688, 11.054], [5.697, 9.625, 5.729], [1.774, 3.389, 8.262], [0.76, 4.437, 11.662], [5.662, 4.224, 6.794], [9.262, 2.823, 11.44], [3.788, 7.325, 8.562], [7.681, 9.374, 9.952], [4.638, 4.704, 23.928], [8.138, 9.956, 23.947], [6.388, 2.039, 22.832], [8.138, 0.924, 22.554], [10.146, 10.047, 19.819], [3.015, 2.219, 20.698], [6.39, 8.662, 24.316], [4.639, 3.451, 22.344], [8.142, 8.706, 22.361], [2.51, 9.719, 15.598], [3.028, 7.455, 20.755], [6.386, 5.851, 24.361], [6.385, 0.605, 24.368], [9.698, 2.288, 20.595], [6.515, 2.334, 20.756], [2.987, 8.524, 17.177], [4.496, 9.143, 20.328], [2.783, 1.187, 18.907], [9.645, 8.276, 13.269], [4.638, 0.924, 22.546], [4.796, 3.206, 20.217], [10.564, 6.584, 17.234], [4.637, 9.958, 23.944], [1.138, 0.925, 22.547], [1.138, 4.705, 23.934], [8.042, 3.736, 20.297], [4.64, 8.703, 22.36], [7.096, 0.539, 14.298], [8.136, 4.704, 23.932], [9.974, 1.889, 16.647], [2.888, 0.608, 24.364], [1.193, 2.564, 18.867], [6.077, 7.509, 20.582], [4.276, 7.97, 18.688], [2.89, 7.294, 22.841], [9.884, 3.412, 24.307], [9.935, 7.638, 20.738], [2.854, 4.201, 16.749], [9.938, 1.302, 18.752], [1.05, 8.669, 20.21], [9.891, 8.664, 24.317], [4.645, 6.24, 19.664], [8.417, 3.02, 18.457], [4.635, 8.097, 15.839], [8.139, 6.179, 22.548], [9.887, 2.042, 22.836], [2.693, 10.114, 20.216], [9.889, 7.295, 22.842], [2.89, 5.852, 24.362], [1.229, 0.327, 17.818], [6.907, 4.717, 16.243], [9.619, 4.916, 20.467], [8.99, 7.329, 18.301], [2.889, 3.412, 24.299], [1.133, 3.452, 22.35], [9.889, 0.607, 24.368], [2.888, 2.041, 22.83], [8.137, 3.452, 22.347], [6.787, 8.746, 17.76], [9.888, 5.852, 24.362], [1.14, 6.177, 22.548], [5.42, 0.162, 15.479], [1.138, 8.702, 22.36], [8.515, 3.366, 16.548], [1.138, 9.959, 23.943], [6.389, 7.294, 22.84], [6.387, 3.41, 24.301], [1.056, 0.792, 15.882], [3.974, 10.279, 17.882], [4.448, 5.716, 17.556], [4.639, 6.177, 22.543], [2.888, 8.664, 24.314], [8.08, 9.484, 15.069], [2.451, 3.63, 15.57], [7.386, 6.71, 14.29], [9.751, 4.922, 16.533], [6.14, 0.35, 17.586], [4.633, 2.091, 18.563], [1.052, 5.522, 18.72], [6.002, 6.467, 15.885], [10.447, 10.313, 14.644], [1.331, 8.158, 18.295], [2.206, 2.311, 15.561], [8.1, 8.716, 19.491], [4.103, 9.525, 14.034], [3.396, 4.763, 20.097], [9.182, 8.714, 11.35], [3.182, 5.507, 16.966], [4.527, 5.962, 14.37], [10.224, 7.924, 15.809], [1.07, 4.24, 20.194], [6.116, 10.144, 19.826], [2.373, 4.383, 14.422], [6.155, 4.774, 19.842], [4.727, 3.495, 13.783], [7.148, 2.44, 13.549], [2.376, 6.549, 16.627], [0.768, 8.283, 10.897]]}, "run_times": ["melt and quench of 2 cells with the learned potential PET-MAD, 64 runs (170 atoms): 2,174 to 5,826 s each on 4 vCPUs (AMD EPYC, Intel Xeon).", "r²SCAN relaxation, 128 runs (170 atoms): 224 to 2,794 s each on 16 vCPUs (AMD EPYC, Intel Xeon).", "HSE06 single point, 4 runs (170 atoms): 547 to 1,471 s each on 16 vCPUs (AMD EPYC, Intel Xeon)."]}